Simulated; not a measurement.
{"formula": "VRuRh2", "space_group": "P4/mmm", "property": "orbital make-up of the electronic states", "method": {"name": "r²SCAN, with Löwdin's projections of the states", "program": "our DFT code", "known_error": "In our tests on 61 crystals, our DFT code and VASP agreed within 0.05 eV on a centre and 1 point on a share nine times in ten, but another choice of orbitals often changes a share by 10 to 60% of itself, and typically moves a centre by 0.1 eV, or by 0.3 for an early metal's d and 0.7 for a metal's p."}, "notes": ["Our DFT code projects the states on free atoms' orbitals, made orthogonal by Löwdin's method, and our own script averages over energy, so counts and shares are approximate.", "A shell's centre is the mean energy of the middle 80% of its filled states, over all its element's atoms, and its marks are the means around their 10% and 90% points. Its count includes its share of the bonds, so a formally empty shell has one too.", "Energies are from the Fermi level, and states are counted down to −12 eV, or −17 for V 3d. A shell may have gaps between its marks, so its centre is a mean and needn't be a level. Weight in a distant band can pull a mark far out, and the centre too.", "Densities of states are of both spins, and are converged to about 5%, except beside narrow peaks and in dips. Those at the Fermi level are averaged over about 0.1 eV, so beside a steep edge they take in its tail.", "The rest of the states lies in shells that aren't named, such as most elements' outer s, or in no orbital, as between the atoms. Most metals' empty p shells aren't projected on, so their neighbours' counts and shares take in part of that weight."], "structure": {"cell": {"a": 3.756, "c": 3.805}, "sites": [["V", "1a", 0, 0, 0], ["Ru", "1c", 0.5, 0.5, 0], ["Rh", "2e", 0, 0.5, 0.5]], "relaxed_in": "r²SCAN", "starting_structure": "a calculated one from the Alexandria database"}, "values": {"filled_shells": {"V 3d": {"electrons_per_atom": 3.8, "centre_eV": -2.24, "lower_mark_eV": -5.0, "upper_mark_eV": -0.5}, "Ru 4d": {"electrons_per_atom": 7.2, "centre_eV": -2.78, "lower_mark_eV": -5.2, "upper_mark_eV": -0.6}, "Rh 4d": {"electrons_per_atom": 8.2, "centre_eV": -3.21, "lower_mark_eV": -5.3, "upper_mark_eV": -0.9}}, "states_at_the_fermi_level_per_eV_per_atom": 0.8, "mean_states_per_eV_per_atom_in_ranges_from_the_fermi_level": {"−1.5 to 0 eV": 1.19, "−0.3 to 0 eV": 0.9, "0 to 0.3 eV": 0.65, "0 to 1.5 eV": 1.13}, "shares_at_the_fermi_level_percent": {"Ru 4d": 36, "Rh 4d": 34, "V 3d": 19, "the rest": 11}, "states_at_the_fermi_level_per_eV_per_atom_of_its_element": {"V 3d": 0.62, "Ru 4d": 1.15, "Rh 4d": 0.54}}, "ground_state": {"method": "r²SCAN", "program": "our DFT code", "energy_above_hull_meV_per_atom": 33, "magnetic_order": "none"}, "notes_on_the_results": {"notes": ["Within 1.5 eV of the Fermi level the density of states, per eV and atom and averaged over about 0.1 eV, is highest (1.74) at +1.30 eV. Within 1.5 eV of the Fermi level it is lowest (0.52) at +0.45 eV."]}, "run_times": {"this_property": ["Our DFT code, r²SCAN single point with density of states (4 atoms, 900 k-points, 5,508-point k-mesh for the density of states): 25 s on 4 vCPUs (AMD EPYC)."]}}